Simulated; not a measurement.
{"formula": "SrCaIr2N2", "space_group": "P-4m2", "property": "band gap", "method": {"name": "HSE06, without phonons or spin–orbit coupling, but for the values that name the coupling", "program": "dft", "known_error": "In our tests HSE06 closed several narrow gaps, of up to 0.3 eV, and an optical one of 0.75 eV. A zero can also be false where the real crystal has a lower symmetry."}, "notes": ["The calculation keeps the crystal's symmetry, so it could miss a gap that needs orbitals or charges to order, or atoms to pair."], "structure": {"cell": {"a": 3.732, "c": 7.56}, "sites": [["Sr", "1a", 0, 0, 0], ["Ca", "1d", 0, 0, 0.5], ["Ir", "2f", 0.5, 0.5, 0.2693], ["N", "2g", 0, 0.5, 0.2675]], "relaxed_in": "r²SCAN", "starting_structure": "a calculated one from the Open Quantum Materials Database"}, "values": {"band_gap_eV": 0.0, "band_gap_with_spin_orbit_eV": 0.0}, "ground_state": {"method": "r²SCAN", "program": "dft", "energy_above_hull_meV_per_atom": 0, "band_gap_eV": 0.0, "band_gap_with_spin_orbit_eV": 0.0, "magnetic_order": "none"}, "notes_on_the_results": {"notes": ["When HSE06 is made self-consistent with spin–orbit coupling, there is still no gap."]}, "run_times": {"this_property": ["HSE06 single point with band energies (6 atoms, 144 k-points, bands at 4 k-points): 13 s on 16 vCPUs (AMD EPYC).", "HSE06 single point (6 atoms, 144 k-points): 11 s on 16 vCPUs (AMD EPYC).", "r²SCAN+SOC single point with band energies (6 atoms, 294 k-points, with a search for the band edges over many further k-points): 10 s on 16 vCPUs (AMD EPYC).", "HSE06+SOC single point with band energies (6 atoms, 144 k-points, bands at 3 k-points): 91 s on 16 vCPUs (AMD EPYC).", "Together these used 33 vCPU-minutes."]}}